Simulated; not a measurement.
{"formula": "Mg5IrAg4", "space_group": "P4/mmm", "property": "relaxed structure and formation energy", "method": {"name": "r²SCAN", "program": "dft", "known_error": "On alloys and other crystals with few anions or none in our tests, it missed measured formation enthalpies by 0.05 eV per atom and volumes by 1.5% on average. Its competing phases and elements may have used any of our builds. Put on one zero, their energies agreed within 0.13 meV per atom in nine of ten, but about one magnetic run in fifty ended in another state."}, "notes": ["A learned potential took the relaxation's first steps, and DFT finished it. No distortion of lower symmetry was looked for, except any that an order of spins or orbitals brings, so the crystal may be unstable against one.", "The values with spin–orbit coupling rest on a further run, with no atom moved. All the others leave it out.", "The hull is built from a list of measured and predicted phases of these elements, in the same method. Most of those were relaxed by a learned potential and then loosely by DFT, which in a few left the potential's cell as it was.", "In our tests the cohesive energies of 22 transition metals missed by 0.4 eV per atom on average, and a compound carries its elements' errors in proportion.", "The states at the Fermi level are averaged over about 0.1 eV.", "A label such as Mg1 counts that element's sites, in the structure's order.", "The formation energy is relative to hcp Mg, fcc Ir and fcc Ag.", "Our list of phases has no other structure of this formula, so none was compared."], "structure": {"cell": {"a": 3.22, "c": 16.669}, "sites": [["Mg", "1a", 0, 0, 0], ["Mg", "2g", 0, 0, 0.2062], ["Mg", "2g", 0, 0, 0.4139], ["Ir", "1d", 0.5, 0.5, 0.5], ["Ag", "2h", 0.5, 0.5, 0.103], ["Ag", "2h", 0.5, 0.5, 0.3098]], "relaxed_in": "r²SCAN", "before_relaxation": {"source": "a calculated one from the Alexandria database", "space_group": "P4/mmm", "cell": {"a": 3.247, "c": 16.865}, "sites": [["Mg", "1a", 0, 0, 0], ["Mg", "2g", 0, 0, 0.2058], ["Mg", "2g", 0, 0, 0.4141], ["Ir", "1d", 0.5, 0.5, 0.5], ["Ag", "2h", 0.5, 0.5, 0.1029], ["Ag", "2h", 0.5, 0.5, 0.3092]]}}, "values": {"formation_energy_eV_per_atom": -0.248, "energy_above_hull_meV_per_atom": 2, "cohesive_energy_eV_per_atom": 2.96, "band_gap_eV": 0.0, "states_at_fermi_level_per_eV_per_atom": 0.29, "unenhanced_sommerfeld_coefficient_mJ_per_K2_per_mol_of_atoms": 0.69, "density_g_per_cm3": 7.16, "volume_Å3_per_atom": 17.28, "magnetic_order": "none", "formation_energy_with_spin_orbit_eV_per_atom": -0.243, "band_gap_with_spin_orbit_eV": 0.0, "states_at_fermi_level_with_spin_orbit_per_eV_per_atom": 0.3, "dimensions_of_bonding": 3, "is_polar": false, "nearest_neighbours_Å": {"Mg–Ir": 2.69, "Mg–Ag": 2.85}, "neighbours": {"Mg1": "8 Ag at 2.85 Å and 4 Mg at 3.22 Å", "Mg2": "8 Ag (4 at 2.85 and 4 at 2.86 Å) and 4 Mg at 3.22 Å", "Mg3": "4 Ir at 2.69 Å, 4 Ag at 2.86 Å and 5 Mg (1 at 2.87 and 4 at 3.22 Å)", "Ir": "8 Mg at 2.69 Å and 2 Ag at 3.17 Å", "Ag1": "8 Mg at 2.85 Å and 4 Ag at 3.22 Å", "Ag2": "8 Mg at 2.86 Å, 1 Ir at 3.17 Å and 4 Ag at 3.22 Å"}, "shortest_distances_of_other_pairs_Å": {"Ir–Ir": 3.22}, "lowest_mixture_of_other_formulas": [{"formula": "MgAg", "space_group": "Pm-3m", "share_of_atoms": 0.6, "formation_energy_eV_per_atom": -0.211, "structure_is_from": "the Materials Project"}, {"formula": "Mg2IrAg", "space_group": "P4/mmm", "share_of_atoms": 0.4, "formation_energy_eV_per_atom": -0.308, "structure_is_from": "OQMD"}], "energy_above_that_mixture_meV_per_atom": 2}, "notes_on_the_results": {"notes": ["No lower state came from starting with parallel spins."]}, "run_times": {"relaxation_and_ground_state": ["The learned potential PET-MAD, first guess at the structure, which DFT may not use (10 atoms): 12 s on 4 vCPUs (AMD EPYC).", "r²SCAN single point, 5 runs (10 atoms): from 12 s (256 k-points, light settings) to 19 s (256 k-points, spin-polarised, light settings) on 4 vCPUs (AMD EPYC), summing to 80 s.", "r²SCAN relaxation (10 atoms, 256 k-points, 6 steps): 7 s on 16 vCPUs (AMD EPYC).", "r²SCAN single point with band energies (10 atoms, 288 k-points, bands at 145 k-points): 9 s on 16 vCPUs (AMD EPYC).", "r²SCAN single point with density of states (10 atoms, 98 k-points, 784-point k-mesh for the density of states): 13 s on 4 vCPUs (AMD EPYC).", "r²SCAN+SOC single point with density of states (10 atoms, 98 k-points, 784-point k-mesh for the density of states): 13 s on 16 vCPUs (AMD EPYC).", "Together these used 15 vCPU-minutes."]}}